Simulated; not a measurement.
{"material": "amorphous SiO₂/largely crystalline HfO₂ with an oxide layer of 50% Dy and 50% Li", "family": "dipole layers between amorphous silica and largely crystalline hafnia", "design": {"dopant": "Li", "codopant": "Dy", "share": 50}, "added_cations_1e14_per_cm2": {"Dy": 3.63, "Li": 3.63}, "method": "Learned potentials made this structure. NEP89 quenched the two films, and PET-MAD relaxed them, and then, with every mass set to 25 u, melted the middle of the stack at 5000 K, held it at 3200 K for 4.5 ps, cooled it to 1400 K in 9 ps and then to 100 K, and relaxed it. r²SCAN in our DFT code at 500 eV (PAW, Γ point, dipole correction) then relaxed it for up to 12 steps, towards 0.12 eV/Å. Atoms tagged 0 stayed where the potentials put them, and those tagged 2 moved as one body. The undoped stacks' and crystalline oxides' values were calculated beforehand in our DFT code, with the same PAW files. A threshold shift is the vacuum step of a blank, which is the same stack with a layer of HfO₂, less this stack's. The learned potential is poor for open 4f shells, so it melted Y in place of Dy, and only the DFT relaxation tells the two apart. There Dy is trivalent, with its 4f electrons held in the core, so their levels are left out of the gap.", "check_against_measurements": "This method missed its check: for six elements, differences between mean shifts were 0.32 V off, where 0.25 was allowed and predicting no change gives 0.44. That supports a large change's direction, and not its size. The other quantities are unchecked. Measured with Dy alone, in other stacks: about −0.25 V from a 1 nm cap, of which an unknown share reached the interface (Van Elshocht et al., Journal of Vacuum Science and Technology B 27, 209, 2009). No measured shift was compared for Li.", "limits": "There is no silicon channel, gate metal or fixed charge, and the layer was put at the interface by hand. The potentials have no explicit long-range electrostatics. PET-MAD's energies favour large dipoles more than r²SCAN's do, so it probably exaggerates differences between layers. The slab's free faces can set its gap. The melt's height is fixed by an assumed volume for each oxide, which the added thickness mostly repeats.", "note": "This is one small glass. Its step scatters from glass to glass by 0.6 to 1.2 V, depending on the layer, so only the mean of many is a prediction. A state's shares are as our DFT code divides it among the atoms, and another division would give other shares.", "caution": "Some of these results are doubtful; see the notes after them.", "zero_of_the_shifts": "The blank only adds HfO₂ to HfO₂, which should shift nothing, yet its vacuum step lies 0.26 ± 0.05 V from that of the stack with no layer, for an unknown cause. So the zero of these shifts is unsure by about that much, and those from the blank were mostly more negative than the measured ones.", "threshold_shift_of_all_cells_V": {"mean": -0.614, "standard_error": 0.071, "cells": 128, "mean_from_the_stack_with_no_layer": -0.349}, "r2SCAN": {"vacuum_step_hafnia_less_silica_eV": -1.855, "slab_gap_eV": 3.095, "highest_filled_state_shares": {"O": 0.93, "Si": 0.05, "Hf": 0.0, "Li": 0.02, "Dy": 0.0}, "lowest_empty_state_shares": {"O": 0.5, "Si": 0.0, "Hf": 0.48, "Li": 0.0, "Dy": 0.01}, "threshold_shift_V": -0.006, "largest_force_left_eV_per_angstrom": 0.089, "dopants": {"Dy": {"effective_coordination_number": 5.38, "oxygen_bond_angstrom": 2.241, "share_of_its_oxygens_on_Si": 0.5, "share_of_its_oxygens_on_Hf": 0.65}, "Li": {"effective_coordination_number": 3.37, "oxygen_bond_angstrom": 1.972, "share_of_its_oxygens_on_Si": 0.6, "share_of_its_oxygens_on_Hf": 0.4}}, "Si_O_Si_bridges": 43, "oxygens_on_one_Si": 10, "O_O_bonds": 0}, "structure_from_the_learned_potentials": {"cell_angstrom": [10.5, 10.5, 28.0], "elements": "O O O O Si O Si O O O O O Si O O Si Si Si O Si Si O O O Si O Si O O Si O O O Si O O O O O Si Si O O Si O O O O O Si Si O O O O O O Si Si O Si O O O Si Si O O Si O O Si O Hf Hf O O O O O O O O O O O O Hf O O Hf Hf O O O Hf Hf O O Hf O Hf Hf O Hf Hf Hf Hf O O Hf O Hf O O O O O O O O O O Hf O O O O Hf Hf Hf Hf O O O O Hf O Hf O O Hf O O O Li O Dy Dy Dy Dy O O O O Li O Li Li O", "tags": "0100111100100001010001101111000100100000111011001000101111110001101011012121122222111221122212221112111211211122221211112111212221121222222121111111111111111111", "positions_angstrom": [[7.958, 3.794, 7.582], [6.303, 8.708, 9.963], [5.118, 6.359, 5.282], [9.864, 5.05, 6.032], [3.02, 9.415, 9.584], [0.801, 3.069, 9.755], [3.381, 4.184, 10.811], [6.947, 7.566, 12.261], [9.252, 0.925, 7.734], [0.346, 1.408, 5.601], [4.831, 4.02, 11.49], [6.62, 9.999, 7.596], [1.799, 3.466, 8.545], [5.679, 4.941, 7.371], [5.818, 0.955, 5.423], [10.44, 7.9, 12.275], [1.825, 1.175, 6.278], [6.623, 7.314, 10.702], [1.164, 7.209, 6.489], [4.845, 2.131, 5.974], [5.746, 4.946, 5.738], [6.506, 3.497, 9.648], [6.001, 1.916, 12.016], [1.703, 10.051, 6.284], [0.829, 2.988, 11.384], [4.099, 7.084, 12.953], [7.585, 3.886, 13.658], [7.533, 4.043, 11.985], [5.318, 7.782, 7.612], [0.31, 5.913, 7.063], [3.46, 8.271, 5.937], [2.472, 3.221, 11.794], [8.858, 8.914, 8.763], [5.643, 9.071, 8.545], [3.342, 8.197, 10.592], [2.117, 8.838, 8.363], [7.311, 4.863, 5.274], [4.976, 3.59, 5.222], [1.847, 2.175, 7.566], [2.095, 8.552, 6.764], [9.198, 7.457, 9.326], [0.497, 9.409, 12.156], [7.984, 0.603, 10.155], [9.296, 1.217, 6.104], [8.568, 4.916, 14.437], [3.247, 3.775, 9.257], [4.357, 10.012, 8.863], [9.771, 6.56, 8.089], [7.867, 6.622, 9.9], [6.4, 3.652, 8.055], [5.002, 7.804, 6.012], [8.697, 2.614, 5.528], [10.07, 7.418, 10.741], [8.28, 0.032, 5.555], [0.02, 0.006, 9.746], [9.173, 7.879, 13.416], [2.835, 5.679, 11.092], [9.011, 0.059, 9.114], [7.551, 8.28, 13.605], [0.877, 6.89, 13.075], [6.719, 10.214, 5.959], [3.318, 1.574, 5.7], [5.481, 2.404, 7.484], [10.495, 4.179, 11.961], [0.831, 0.099, 11.099], [8.514, 4.124, 6.086], [2.373, 0.039, 10.553], [6.064, 8.851, 5.334], [6.288, 3.254, 11.21], [5.272, 6.447, 10.644], [1.253, 4.799, 7.796], [3.88, 6.925, 11.397], [6.252, 2.511, 20.954], [9.377, 9.27, 18.434], [7.716, 2.509, 22.347], [6.607, 5.328, 18.095], [9.664, 6.23, 17.094], [0.998, 6.012, 20.958], [0.999, 9.516, 20.954], [1.001, 2.514, 20.964], [8.974, 9.524, 20.756], [3.762, 7.765, 22.713], [8.356, 9.229, 16.72], [3.353, 9.76, 17.101], [4.095, 0.918, 14.548], [6.569, 4.257, 22.776], [3.726, 9.526, 20.758], [2.091, 4.121, 16.065], [10.136, 4.469, 19.154], [3.761, 4.263, 22.724], [5.138, 7.76, 21.248], [7.721, 6.008, 22.346], [5.223, 7.767, 19.058], [1.324, 7.764, 22.766], [8.977, 2.512, 20.765], [5.132, 0.762, 21.246], [9.493, 3.234, 15.642], [6.096, 2.132, 16.187], [7.545, 1.916, 18.707], [10.383, 0.764, 21.249], [3.198, 2.5, 16.718], [4.306, 6.122, 18.507], [4.424, 0.795, 16.455], [6.574, 7.759, 22.772], [2.393, 9.427, 18.68], [6.321, 3.123, 17.889], [7.721, 9.513, 22.343], [3.134, 2.624, 18.764], [1.572, 6.094, 16.287], [0.698, 9.397, 17.643], [2.471, 6.012, 22.343], [6.248, 9.511, 20.958], [2.469, 2.513, 22.352], [9.008, 4.263, 22.72], [3.443, 4.408, 14.614], [1.317, 0.761, 22.775], [8.188, 2.455, 14.2], [4.86, 6.738, 16.646], [2.15, 0.935, 18.962], [2.487, 4.643, 18.198], [9.008, 0.761, 22.721], [6.885, 7.545, 14.931], [4.793, 4.123, 19.109], [8.435, 5.842, 18.622], [6.566, 0.762, 22.772], [2.55, 7.312, 18.666], [3.759, 0.764, 22.72], [1.32, 4.265, 22.778], [10.386, 7.764, 21.244], [9.416, 2.494, 18.534], [6.467, 8.106, 17.095], [10.385, 4.261, 21.252], [10.005, 0.669, 19.118], [8.976, 6.014, 20.76], [9.013, 7.765, 22.714], [3.728, 6.009, 20.76], [2.47, 9.516, 22.342], [3.726, 2.516, 20.766], [5.133, 4.258, 21.251], [7.804, 7.752, 18.615], [6.25, 6.007, 20.961], [0.984, 6.115, 18.217], [10.323, 7.57, 19.203], [8.382, 3.836, 17.226], [0.554, 3.01, 17.094], [9.038, 4.857, 11.082], [0.565, 1.483, 11.906], [4.395, 2.665, 13.52], [4.993, 6.058, 14.567], [10.242, 6.338, 14.933], [7.586, 0.492, 15.516], [6.05, 4.16, 14.074], [5.92, 9.893, 16.584], [7.424, 9.866, 13.599], [4.85, 1.593, 18.505], [0.777, 0.856, 17.288], [0.56, 4.192, 14.76], [7.177, 0.421, 11.767], [1.45, 5.199, 12.675], [9.311, 1.402, 16.501]]}, "structure_after_r2SCAN": {"cell_angstrom": [10.5, 10.5, 28.0], "elements": "O O O O Si O Si O O O O O Si O O Si Si Si O Si Si O O O Si O Si O O Si O O O Si O O O O O Si Si O O Si O O O O O Si Si O O O O O O Si Si O Si O O O Si Si O O Si O O Si O Hf Hf O O O O O O O O O O O O Hf O O Hf Hf O O O Hf Hf O O Hf O Hf Hf O Hf Hf Hf Hf O O Hf O Hf O O O O O O O O O O Hf O O O O Hf Hf Hf Hf O O O O Hf O Hf O O Hf O O O Li O Dy Dy Dy Dy O O O O Li O Li Li O", "tags": "0100111100100001010001101111000100100000111011001000101111110001101011012121122222111221122212221112111211211122221211112111212221121222222121111111111111111111", "positions_angstrom": [[7.958, 3.794, 7.582], [6.306, 8.695, 9.959], [5.118, 6.359, 5.282], [9.864, 5.05, 6.032], [3.014, 9.438, 9.567], [0.746, 3.058, 9.693], [3.354, 4.154, 10.852], [6.986, 7.522, 12.231], [9.252, 0.925, 7.734], [0.346, 1.408, 5.601], [4.795, 3.943, 11.551], [6.62, 9.999, 7.596], [1.799, 3.466, 8.545], [5.679, 4.941, 7.371], [5.818, 0.955, 5.423], [10.534, 7.938, 12.165], [1.825, 1.175, 6.278], [6.629, 7.29, 10.672], [1.164, 7.209, 6.489], [4.845, 2.131, 5.974], [5.746, 4.946, 5.738], [6.451, 3.504, 9.639], [6.169, 1.979, 12.087], [1.703, 10.051, 6.284], [0.742, 3.023, 11.319], [4.104, 7.227, 12.868], [7.766, 4.037, 13.493], [7.549, 4.184, 11.848], [5.318, 7.782, 7.612], [0.31, 5.913, 7.063], [3.46, 8.271, 5.937], [2.336, 3.289, 11.782], [8.858, 8.914, 8.763], [5.643, 9.071, 8.545], [3.324, 8.195, 10.526], [2.117, 8.838, 8.363], [7.311, 4.863, 5.274], [4.976, 3.59, 5.222], [1.847, 2.175, 7.566], [2.095, 8.552, 6.764], [9.206, 7.465, 9.302], [0.546, 9.456, 12.104], [7.977, 0.615, 10.122], [9.296, 1.217, 6.104], [8.806, 5.028, 14.234], [3.232, 3.75, 9.288], [4.357, 10.012, 8.863], [9.771, 6.56, 8.089], [7.886, 6.613, 9.875], [6.4, 3.652, 8.055], [5.002, 7.804, 6.012], [8.697, 2.614, 5.528], [10.118, 7.445, 10.666], [8.28, 0.032, 5.555], [0.026, 0.005, 9.708], [9.271, 7.911, 13.3], [2.863, 5.678, 11.074], [9.012, 0.058, 9.101], [7.663, 8.308, 13.496], [1.009, 6.931, 12.907], [6.719, 10.214, 5.959], [3.318, 1.574, 5.7], [5.481, 2.404, 7.484], [10.362, 4.212, 11.838], [0.84, 0.152, 11.051], [8.514, 4.124, 6.086], [2.379, 0.09, 10.506], [6.064, 8.851, 5.334], [6.296, 3.296, 11.206], [5.28, 6.422, 10.618], [1.253, 4.799, 7.796], [3.875, 6.942, 11.338], [6.342, 2.497, 20.648], [9.492, 9.272, 18.151], [7.806, 2.494, 22.041], [6.665, 5.331, 17.759], [9.788, 6.202, 16.864], [1.089, 5.997, 20.651], [1.089, 9.501, 20.648], [1.092, 2.5, 20.658], [9.064, 9.51, 20.45], [3.853, 7.751, 22.407], [8.464, 9.32, 16.483], [3.509, 9.56, 16.868], [4.134, 0.766, 14.353], [6.659, 4.242, 22.47], [3.816, 9.511, 20.451], [2.256, 4.197, 15.818], [10.218, 4.448, 18.874], [3.851, 4.249, 22.418], [5.229, 7.745, 20.941], [7.811, 5.994, 22.04], [5.34, 7.765, 18.792], [1.414, 7.75, 22.46], [9.067, 2.498, 20.458], [5.223, 0.747, 20.94], [9.691, 3.338, 15.375], [6.05, 2.188, 15.758], [7.623, 1.884, 18.277], [10.473, 0.75, 20.943], [3.306, 2.501, 16.408], [4.413, 6.115, 18.227], [4.443, 0.67, 16.235], [6.664, 7.745, 22.466], [2.458, 9.376, 18.408], [6.388, 3.132, 17.514], [7.811, 9.499, 22.037], [3.241, 2.617, 18.454], [1.719, 6.15, 16.102], [0.792, 9.383, 17.317], [2.561, 5.997, 22.037], [6.338, 9.496, 20.651], [2.56, 2.498, 22.045], [9.099, 4.249, 22.414], [3.679, 4.494, 14.483], [1.407, 0.747, 22.469], [8.326, 2.574, 14.002], [4.929, 6.823, 16.418], [2.283, 0.907, 18.587], [2.623, 4.64, 17.967], [9.098, 0.746, 22.415], [7.01, 7.6, 14.829], [4.921, 4.099, 18.811], [8.5, 5.809, 18.322], [6.656, 0.747, 22.466], [2.646, 7.29, 18.456], [3.849, 0.75, 22.414], [1.41, 4.251, 22.472], [10.476, 7.75, 20.938], [9.51, 2.479, 18.209], [6.53, 8.166, 16.89], [10.475, 4.246, 20.946], [10.117, 0.668, 18.821], [9.066, 6.0, 20.454], [9.103, 7.751, 22.407], [3.818, 5.995, 20.454], [2.56, 9.502, 22.035], [3.816, 2.502, 20.459], [5.223, 4.243, 20.945], [7.935, 7.726, 18.313], [6.34, 5.993, 20.655], [1.085, 6.084, 18.011], [10.45, 7.581, 18.917], [8.468, 3.849, 16.928], [0.678, 3.119, 16.842], [9.0, 4.91, 10.831], [0.491, 1.516, 11.85], [4.771, 2.667, 13.753], [5.127, 6.189, 14.361], [10.425, 6.448, 14.768], [7.714, 0.588, 15.306], [6.292, 4.36, 14.036], [6.072, 9.988, 16.391], [7.524, 9.893, 13.456], [4.966, 1.605, 18.191], [0.846, 0.812, 16.916], [0.771, 4.294, 14.485], [7.221, 0.447, 11.735], [1.4, 5.146, 12.577], [9.512, 1.468, 16.212]]}, "notes_on_the_results": {"known_limit": "Where our DFT code holds a lanthanide's 4f shell in the core, it uses pslibrary's PAW files with an added f projector. That projector was set by agreement with VASP, so a repeat in VASP isn't wholly independent. "}, "run_times": ["melt and quench of 2 cells with the learned potential PET-MAD, 64 runs (160 atoms): 2,082 to 7,195 s each on 4 vCPUs (AMD EPYC, Intel Xeon).", "r²SCAN relaxation in our DFT code, 128 runs (160 atoms): 103 to 866 s each on 16 vCPUs (AMD EPYC, Intel Xeon).", "HSE06 single point in our DFT code, 4 runs (160 atoms): 633 to 886 s each on 16 vCPUs (AMD EPYC, Intel Xeon)."]}